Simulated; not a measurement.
{"material": "ZnO with Cd on 4.17% of the cation sites, stress-free", "series": ["ZnO with 2 X on cation sites, in a cell of 48 formula units, stress-free: the element X changes", "Wurtzites with 2 Cd on cation sites, in a cell of 48 formula units, stress-free: the host changes", "ZnO with n Cd on cation sites, in a cell of 48 formula units, stress-free: the number n changes"], "method": "Plane-wave PAW DFT in our DFT code, with static nuclei, in a neutral periodic cell of 48 formula units, Zn46Cd2O48. Structures were searched with the learned potential PET-MAD, which also proposed the steps, and relaxed on r²SCAN+rVV10's forces at the k-point (¼, ¼, ¼). Values in r²SCAN, PBEsol and LDA are each relaxed again in that functional, on its own lattice, and HSE06's are single points on the r²SCAN+rVV10 structures. Energies, gaps and charges are taken on four k-points that include Γ, after a search for lower electronic states, which also tries spin in the main method, and in the others if the gap is narrow. A gap is between the last filled and the first empty level there, a defect's included. The smooth cutoff is centred at 570 eV, or 510 eV in HSE06. The cell's size and c/a are free, and it keeps its hexagonal or cubic shape. The cations are in one fixed quasi-random arrangement. Coordinations are Hoppe's effective ones, with their weighted bond lengths. The layered structure is the wurtzite's own cell, relaxed with each column's mean buckling held at zero, so it needn't be a minimum. Rock salt and zinc blende have a quasi-random arrangement of their own. Two cells' levels are lined up by the mean electrostatic potential at their O atoms. There is no vibrational, surface or interface energy.", "known_errors": ["The checks against measurements give mean differences, for r²SCAN+rVV10 unless another method is named. Our marks were set beforehand. A value's is in brackets, and changes between compositions or stresses have to be within 50% of their size, with 80% going the right way.", "The lattice constant a, against AlScN and GaScN films: 0.8% off on 13 values (mark 1%); the changes are 31% off; 9 of 9 go the right way. This met our marks.", "The ratio c/a, against AlScN, AlBN, GaScN and ZnMgO films: 0.9% off on 20 values (mark 1.5%); the changes are 33% off; 12 of 12 go the right way. This met our marks.", "The HSE06 gap, against AlScN, AlBN, AlYN and ZnMgO films: 12% off on 13 values (mark 10%); the changes are 39% off; 7 of 8 go the right way. This missed our marks.", "The dopant's share past which rock salt is lower than wurtzite, against where it first appears in films: 33% off on 4 values (mark 25%). This missed our marks. It's 49% against 35 to 40% in AlScN, 37% against 58% in ZnMgO, and 19% against 30% in AlCrN.", "Other dopants weren't checked, nor the effects of vacancies or strain.", "VASP's r²SCAN+rVV10 differs by 1% on 7 energies (of 339 meV per formula unit on average).", "In undoped crystals, on 33 energies (of 350 meV per formula unit on average), the differences from the RPA are 3% for r²SCAN+rVV10, 5% for r²SCAN, 9% for PBEsol, 6% for LDA and 4% for HSE06.", "A doped cell's stress-free phases are searched twice, the second time harder. So a lower form may remain.", "Another quasi-random arrangement of the dopants changed 36 energies between phases by 5% on average, and 27 meV per formula unit at most."], "energy_over_the_wurtzite_phase_meV_per_formula_unit": {"layered hexagonal (held flat)": {"r²SCAN+rVV10": 106.9, "r²SCAN": 118.1, "PBEsol": 120.7, "LDA": 123.3, "HSE06": 131.0, "methods_agree_on_the_sign": "yes"}, "rock salt": {"r²SCAN+rVV10": 148.7, "r²SCAN": 203.1, "PBEsol": 220.8, "LDA": 213.3, "HSE06": 261.9, "methods_agree_on_the_sign": "yes"}, "zinc blende": {"r²SCAN+rVV10": 17.6, "r²SCAN": 18.1, "PBEsol": 14.2, "LDA": 13.3, "HSE06": 22.9, "methods_agree_on_the_sign": "yes"}}, "lowest_of_these": {"r²SCAN+rVV10": "wurtzite", "r²SCAN": "wurtzite", "PBEsol": "wurtzite", "LDA": "wurtzite", "HSE06": "wurtzite"}, "changes": {"from": "ZnO, stress-free", "the layered hexagonal (held flat) phase's energy over the wurtzite phase's, in meV per formula unit": {"r²SCAN+rVV10": -0.7, "r²SCAN": -0.7, "PBEsol": -1.0, "LDA": -1.1, "HSE06": -0.2, "methods_agree_on_the_sign": "too close to tell"}, "the rock salt phase's energy over the wurtzite phase's, in meV per formula unit": {"r²SCAN+rVV10": -3.0, "r²SCAN": -2.8, "PBEsol": -3.4, "LDA": -3.4, "HSE06": -1.5, "methods_agree_on_the_sign": "too close to tell"}, "the zinc blende phase's energy over the wurtzite phase's, in meV per formula unit": {"r²SCAN+rVV10": 0.2, "r²SCAN": 0.1, "PBEsol": 0.2, "LDA": 0.1, "HSE06": 0.0, "methods_agree_on_the_sign": "too close to tell"}, "the wurtzite phase's gap, in eV": {"r²SCAN+rVV10": -0.09, "r²SCAN": -0.09, "PBEsol": -0.08, "LDA": -0.09, "HSE06": -0.11, "methods_agree_on_the_sign": "yes"}, "the wurtzite phase's last filled and first empty levels, in eV": {"HSE06": [-0.01, -0.12]}}, "phases": {"wurtzite": {"search": "PET-MAD relaxed 51 starts, of which 51 kept this phase, and r²SCAN+rVV10 refined 2.", "r²SCAN+rVV10": {"a_A": 3.24, "c_A": 5.217, "c_over_a": 1.61, "mean_u": 0.3798, "least_and_most_buckling_of_a_column_A": [0.52, 0.64], "volume_per_cation_site_A3": 23.72, "by_element": {"Zn": {"coordination": 4.0, "bond_A": 1.968, "bader_charge_e": 1.29}, "Cd": {"coordination": 4.0, "bond_A": 2.164, "bader_charge_e": 1.21}, "O": {"coordination": 4.0, "bond_A": 1.972, "bader_charge_e": -1.29}}}, "r²SCAN": {"a_A": 3.251, "c_A": 5.233}, "PBEsol": {"a_A": 3.244, "c_A": 5.234}, "LDA": {"a_A": 3.202, "c_A": 5.173}, "gap_eV": {"r²SCAN+rVV10": 1.12, "r²SCAN": 1.17, "PBEsol": 0.64, "LDA": 0.72, "HSE06": 2.46}}, "layered hexagonal (held flat)": {"r²SCAN+rVV10": {"a_A": 3.429, "c_A": 4.464, "c_over_a": 1.302, "mean_u": 0.5, "least_and_most_buckling_of_a_column_A": [0.0, 0.0], "volume_per_cation_site_A3": 22.72, "by_element": {"Zn": {"coordination": 4.4, "bond_A": 2.025, "bader_charge_e": 1.31}, "Cd": {"coordination": 4.8, "bond_A": 2.204, "bader_charge_e": 1.24}, "O": {"coordination": 4.4, "bond_A": 2.03, "bader_charge_e": -1.31}}}, "r²SCAN": {"a_A": 3.435, "c_A": 4.492}, "PBEsol": {"a_A": 3.426, "c_A": 4.505}, "LDA": {"a_A": 3.387, "c_A": 4.44}, "gap_eV": {"r²SCAN+rVV10": 1.35, "r²SCAN": 1.4, "PBEsol": 0.86, "LDA": 0.97, "HSE06": 2.62}, "last_filled_and_first_empty_levels'_shifts_from_the_wurtzite_phase_eV": {"HSE06": [-0.13, 0.04]}}, "rock salt": {"search": "PET-MAD relaxed 51 starts, of which 51 kept this phase, and r²SCAN+rVV10 refined 2.", "r²SCAN+rVV10": {"a_A": 4.275, "volume_per_cation_site_A3": 19.53, "by_element": {"Zn": {"coordination": 6.0, "bond_A": 2.131, "bader_charge_e": 1.33}, "Cd": {"coordination": 6.0, "bond_A": 2.253, "bader_charge_e": 1.27}, "O": {"coordination": 5.9, "bond_A": 2.134, "bader_charge_e": -1.33}}}, "r²SCAN": {"a_A": 4.288}, "PBEsol": {"a_A": 4.285}, "LDA": {"a_A": 4.233}, "gap_eV": {"r²SCAN+rVV10": 1.35, "r²SCAN": 1.35, "PBEsol": 0.66, "LDA": 0.87, "HSE06": 2.52}, "last_filled_and_first_empty_levels'_shifts_from_the_wurtzite_phase_eV": {"HSE06": [0.15, 0.21]}}, "zinc blende": {"search": "PET-MAD relaxed 51 starts, of which 51 kept this phase, and r²SCAN+rVV10 refined 2.", "r²SCAN+rVV10": {"a_A": 4.559, "volume_per_cation_site_A3": 23.69, "by_element": {"Zn": {"coordination": 4.0, "bond_A": 1.967, "bader_charge_e": 1.28}, "Cd": {"coordination": 4.0, "bond_A": 2.163, "bader_charge_e": 1.2}, "O": {"coordination": 4.0, "bond_A": 1.971, "bader_charge_e": -1.28}}}, "r²SCAN": {"a_A": 4.573}, "PBEsol": {"a_A": 4.568}, "LDA": {"a_A": 4.51}, "gap_eV": {"r²SCAN+rVV10": 1.02, "r²SCAN": 1.06, "PBEsol": 0.54, "LDA": 0.62, "HSE06": 2.33}, "last_filled_and_first_empty_levels'_shifts_from_the_wurtzite_phase_eV": {"HSE06": [0.01, -0.11]}}}, "r²SCAN+rVV10_structure_of_the_wurtzite_phase": {"cell_A": [[9.721, 0.0, 0.0], [0.0, 11.225, 0.0], [0.0, 0.0, 10.434]], "fractional_positions": {"Zn": "0.9995 0.0011 0.9996; 0.1650 0.2515 0.9994; 0.0023 0.1673 0.2510; 0.1660 0.4185 0.2500; 0.9981 0.0003 0.5003; 0.1644 0.2553 0.5009; 0.0008 0.1667 0.7494; 0.1667 0.4177 0.7504; 0.9995 0.5000 0.0004; 0.1665 0.7480 0.9998; 0.0019 0.6663 0.2504; 0.1642 0.9145 0.2446; 0.9973 0.4994 0.5001; 0.1638 0.7460 0.4997; 0.0007 0.6656 0.7496; 0.1645 0.9149 0.7544; 0.3326 0.0005 0.0006; 0.5009 0.2503 0.9999; 0.3311 0.1702 0.2458; 0.4985 0.4131 0.2502; 0.5021 0.2537 0.5002; 0.3330 0.1694 0.7543; 0.4985 0.4163 0.7501; 0.3332 0.4998 0.0008; 0.4977 0.7498 0.9949; 0.3307 0.6662 0.2512; 0.4998 0.9190 0.2451; 0.3336 0.5000 0.4991; 0.5002 0.7475 0.5050; 0.3322 0.6660 0.7490; 0.5023 0.9170 0.7543; 0.6679 0.0012 0.0002; 0.8338 0.2490 0.0005; 0.6667 0.1665 0.2501; 0.8353 0.4121 0.2498; 0.6691 0.9998 0.4997; 0.8333 0.2481 0.4999; 0.6664 0.1669 0.7497; 0.8350 0.4146 0.7507; 0.6670 0.4972 0.9955; 0.8357 0.7519 0.9953; 0.8363 0.9208 0.2502; 0.6689 0.4963 0.5054; 0.8358 0.7521 0.5042; 0.6676 0.6661 0.7504; 0.8336 0.9185 0.7493", "Cd": "0.3327 0.0009 0.4985; 0.6673 0.6663 0.2502", "O": "0.0014 0.0034 0.1881; 0.1646 0.2533 0.1884; 0.0014 0.1669 0.4408; 0.1652 0.4206 0.4392; 0.0013 0.0001 0.6896; 0.1670 0.2510 0.6902; 0.0002 0.1670 0.9384; 0.1664 0.4177 0.9396; 0.9986 0.5000 0.1899; 0.1666 0.7480 0.1882; 0.9968 0.6646 0.4396; 0.1517 0.9080 0.4327; 0.9997 0.4994 0.6894; 0.1663 0.7501 0.6891; 0.0007 0.6654 0.9382; 0.1658 0.9155 0.9435; 0.3308 0.0024 0.1920; 0.5007 0.2478 0.1886; 0.3327 0.1837 0.4338; 0.5017 0.4197 0.4396; 0.3328 0.0005 0.7070; 0.4996 0.2498 0.6897; 0.3326 0.1680 0.9434; 0.4981 0.4161 0.9388; 0.3340 0.4997 0.1905; 0.4851 0.7560 0.1822; 0.3336 0.6672 0.4408; 0.5145 0.9078 0.4331; 0.3331 0.4998 0.6886; 0.4997 0.7506 0.6944; 0.3319 0.6650 0.9376; 0.5008 0.9183 0.9430; 0.6682 0.0006 0.1891; 0.8347 0.2464 0.1897; 0.6658 0.1664 0.4400; 0.8330 0.4141 0.4395; 0.6663 0.0004 0.6892; 0.8336 0.2488 0.6891; 0.6669 0.1673 0.9389; 0.8352 0.4149 0.9392; 0.6672 0.4840 0.1832; 0.8482 0.7589 0.1830; 0.6693 0.6641 0.4585; 0.8337 0.9163 0.4395; 0.6673 0.4982 0.6947; 0.8345 0.7510 0.6937; 0.6673 0.6662 0.9418; 0.8334 0.9189 0.9379"}}, "run_times": ["one phase's search with PET-MAD, and its r²SCAN+rVV10 relaxations in our DFT code, 6 runs (96 atoms): 66 to 159 s each on 8 vCPUs (AMD EPYC, Intel Xeon).", "one route's r²SCAN+rVV10 relaxations and elastic bands in our DFT code, with starts and steps from PET-MAD (96 atoms): 816 s on 8 vCPUs (Intel Xeon).", "r²SCAN+rVV10 single points in our DFT code, with a search for lower electronic states and Bader charges (96 atoms): 691 s on 8 vCPUs (Intel Xeon).", "the phases, bands and saddle relaxed again in r²SCAN, in our DFT code, with steps from PET-MAD (96 atoms): 532 s on 8 vCPUs (Intel Xeon).", "r²SCAN single points in our DFT code, with a search for lower electronic states (96 atoms): 381 s on 8 vCPUs (Intel Xeon).", "the phases, bands and saddle relaxed again in PBEsol, in our DFT code, with steps from PET-MAD (96 atoms): 321 s on 8 vCPUs (Intel Xeon).", "PBEsol single points in our DFT code, with a search for lower electronic states (96 atoms): 492 s on 8 vCPUs (Intel Xeon).", "the phases, bands and saddle relaxed again in LDA, in our DFT code, with steps from PET-MAD (96 atoms): 601 s on 8 vCPUs (Intel Xeon).", "LDA single points in our DFT code, with a search for lower electronic states (96 atoms): 247 s on 8 vCPUs (Intel Xeon).", "HSE06 single points in our DFT code, with a search for lower electronic states (96 atoms): 2,448 s on 16 vCPUs (AMD EPYC 9755)."]}